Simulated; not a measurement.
{"formula": "BN", "space_group": "P6_3/mmc", "property": "one free layer's structure and bands, and the energy to peel it off the crystal", "method": {"name": "r²SCAN+rVV10, with HSE06 for the gap that is marked so", "program": "dft", "known_error": "In our tests its exfoliation energies lay within the wide scatter of measurements for three crystals and 35% under the one measurement for a fourth, the gaps of 11 monolayers were on average a fifth narrower than tunnelling spectra give on a substrate (which itself narrows them), and the ionisation energies of three dichalcogenides were within 0.15 eV of the usual values on a substrate, so that with the narrow gaps their affinities came out 0.4 to 0.6 eV too large, while wide-gap BN's ionisation energy was 1.5 eV too small. Those tests were all without HSE06."}, "notes": ["The layer's values leave out spin–orbit coupling.", "The shortest contact between the crystal's layers is B–N.", "The layer was relaxed with about 14 Å of vacuum between its images, keeping its symmetry, and wasn't tested for distortions or unstable vibrations. Its cell is converged to about 0.3% by its stress, with any steps made between relaxations in fixed cells.", "The space group and the ground state are the bulk crystal's, as are the sizes of the errors in the later notes, though their warnings about the method hold for the layer too.", "The remaining notes are on the crystal's structure and ground state.", "The gap in r²SCAN+rVV10 is typically 20 to 30% too narrow, by our tests."], "caution": "Some of these results are doubtful; see the notes after them.", "values": {"exfoliation_energy_meV_per_Å2": 21.8, "exfoliation_energy_meV_per_atom": 59, "layer_band_gap_eV": 5.2, "layer_gap_is_direct": false, "layer_least_direct_gap_eV": 5.36, "layer_valence_top_at": "K", "layer_conduction_bottom_at": "Γ", "layer_band_gap_hse06_eV": 5.65, "layer_ionisation_energy_eV": 6.04, "layer_electron_affinity_eV": 0.85, "layer_magnetic_order": "none", "layer_thickness_between_outermost_nuclei_Å": 0.0, "layer_strain_when_freed_percent": 0.0, "layer_spacing_in_the_crystal_Å": 3.26, "shortest_contact_between_layers_Å": 3.26}, "structure": {"free_layer": {"layer_group_in_its_standard_setting": "p-6m2", "cell": {"a": 2.501, "b": 2.501, "gamma": 120.0}, "columns": ["element", "x", "y", "height_Å"], "atoms": [["B", 0.6667, 0.3333, 0.0], ["N", 0.3333, 0.6667, 0.0]], "relaxed_in": "r²SCAN+rVV10"}, "bulk_crystal": {"cell": {"a": 2.501, "c": 6.525}, "sites": [["B", "2c", "1/3", "2/3", 0.25], ["N", "2d", "1/3", "2/3", 0.75]], "relaxed_in": "r²SCAN+rVV10", "starting_structure": "a measured one from the Crystallography Open Database"}}, "ground_state": {"method": "r²SCAN+rVV10", "program": "dft", "energy_above_hull_meV_per_atom": 0, "magnetic_order": "none"}, "notes_on_the_results": {"notes": ["Where the edges lie is less sure than the gap, since other valleys may come close.", "In HSE06, by the DFT code, at the same positions and without spin–orbit coupling, the layer's gap is 5.65 eV, indirect by 0.46 eV. The crystal's gap in HSE06 is 5.52 eV.", "The lowest empty level lies so near the vacuum's that it may be a diffuse state, which spreads out from the layer's faces. Its depth, and so the gap and the affinity, can depend much on the functional."]}, "run_times": {"this_property": ["r²SCAN+rVV10 single point, 6 runs: from 2 s to 5 s (both of those: 4 atoms, 405 k-points) on 4 vCPUs, summing to 21 s.", "r²SCAN+rVV10 relaxation in a fixed cell, 2 runs (2 atoms, 81 k-points, cell with vacuum, 1 step): 4 to 5 s each on 4 vCPUs (AMD EPYC).", "r²SCAN+rVV10 single point with band energies, 2 runs (2 atoms, 81 k-points, cell with vacuum): 3 s (bands at 6 k-points) and 8 s (bands at 79 k-points) on 4 vCPUs (AMD EPYC).", "HSE06 single point with band energies, 2 runs: 6 s (4 atoms, 192 k-points, bands at 4 k-points) and 9 s (2 atoms, 128 k-points, bands at 2 k-points, cell with vacuum) on 16 vCPUs (Intel Xeon).", "Together these used 6.7 vCPU-minutes."]}}